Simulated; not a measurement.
{"formula": "YGaO3", "space_group": "P6_3cm", "property": "vacancy", "of": {"defect": "O vacancy", "site": ["O", "4b", "1/3", "2/3", 0.2566], "charge": 0}, "method": {"name": "r²SCAN supercell, relaxed in a fixed cell", "program": "dft", "known_error": "In 25 pure metals the vacancy's energy was 0.3 eV from the measured one on average and up to 1.1 eV off, and O's in twelve oxides 0.8 eV and up to 1.9; no alloy or metallic compound was checked, and of magnetic compounds only two oxides, whose O vacancies were 0.3 and 0.9 eV too high."}, "notes": ["It is in a supercell of 90 atoms that repeats every 10.5 Å.", "In the compound the chemical potential of O is at most its element's, and wherever it is lower, the vacancy costs less by as much.", "Only the neutral defect was calculated, though in a crystal with a gap a charged one may cost less.", "An element's sites are numbered in the order in which the structure lists them.", "The remaining notes are on the crystal's structure and ground state.", "A real form can lie above another if it is made at high pressure or temperature. DFT can also misrank two forms, as r²SCAN puts rutile above anatase, and hcp Co above bcc.", "The gap in r²SCAN is typically 20 to 30% too narrow, by our tests."], "caution": "The crystal's structure or ground state is in some doubt; see the notes after the results.", "values": {"formation_energy_with_its_atom_put_in_its_element_eV": 4.86, "the_same_with_no_atom_moved_eV": 5.38, "element_as": "O₂ molecules", "change_of_net_moment_muB": 0.0}, "structure": {"cell": {"a": 6.052, "c": 11.622}, "sites": [["Y", "2a", 0, 0, 0], ["Y", "4b", "1/3", "2/3", 0.0409], ["Ga", "6c", 0.3343, 0, 0.2743], ["O", "2a", 0, 0, 0.2957], ["O", "4b", "1/3", "2/3", 0.2566], ["O", "6c", 0.3071, 0, 0.1124], ["O", "6c", 0.3591, 0, 0.4353]], "relaxed_in": "r²SCAN", "starting_structure": "a calculated one from the Materials Project"}, "ground_state": {"method": "r²SCAN", "program": "dft", "energy_above_hull_meV_per_atom": 38, "magnetic_order": "none"}, "notes_on_the_results": {"notes": ["Of the sites that DFT relaxed, the cheapest is O2.", "Relaxing moves the nearest atoms: 3 Ga by between 0.22 Å inwards and 0.34 Å outwards. The distances that shorten by 0.4 Å or more, to under 3.6 Å, are 1 Ga–Ga from 3.49 to 2.50 Å, 1 O–Y from 3.30 to 2.90 Å, 1 Ga–O from 3.85 to 3.44 Å, 5 Ga–O from 4.00 to 3.52 Å and 1 Ga–O from 4.09 to 3.54 Å.", "The crystal's gap in r²SCAN is 3.68 eV, and the vacancy leaves 2.0 electrons in it, about 1.4 eV above the valence band. Further filled levels lie up to about 0.2 eV above the valence band.", "A learned potential (PET-OMat) gave DFT its first guesses. It also pushed the atoms around this vacancy to look for other minima, and the lowest that it reached in that way led DFT to the form that counts. Such a search can miss a still lower one. Also relaxed: O1 from a pushed guess, 0.23 eV higher (its largest move is Ga's 0.55 Å, its shortest new contact is Ga–Ga at 2.55 Å and its highest filled level lies about 1.3 eV above the valence band); O2 from its first guess, 0.42 eV higher (its largest move is Y's 0.30 Å and its highest filled level lies about 2.1 eV above the valence band); O1 from its first guess, 0.49 eV higher (its largest move is O's 0.03 Å and its highest filled level lies about 2.1 eV above the valence band); O4, 0.55 eV higher; O3, 0.64 eV higher.", "The remaining notes are on the crystal's structure and ground state.", "Another structure of this formula, one built by analogy in space group Pnma, lies 7 meV per atom below the crystal."]}, "run_times": {"this_property": ["The learned potential PET-OMat, relaxations of a supercell with a vacancy (89 atoms, 4 defect positions): 48 s on 16 vCPUs (Intel Xeon).", "r²SCAN relaxation in a fixed cell, 7 runs (2×2×2 k-mesh): from 29 s (89 atoms, 8 steps) to 62 s (89 atoms, 6 steps) on 16 vCPUs (AMD EPYC), summing to 5.8 min.", "r²SCAN single point, 17 runs (89 atoms): from 16 s (2×2×2 k-mesh) to 71 s (3×3×3 k-mesh) on 16 vCPUs (AMD EPYC), summing to 11 min.", "r²SCAN single point, 2 runs (30 atoms): 14 s (24 k-points) and 28 s (81 k-points) on 4 vCPUs (AMD EPYC).", "Together these used 4.6 vCPU-hours.", "Its runs, timed or not, include those on the perfect crystal, but not any shared ones behind its element's energy."]}}